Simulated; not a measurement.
{"formula": "Ni3Ir3Ga2", "space_group": "Pmmm", "property": "Mössbauer parameters", "of": {"nucleus": "193Ir"}, "method": {"name": "r²SCAN", "program": "dft", "known_error": "These runs use the DFT code's usual PAW data, as the ground state did."}, "notes": ["The hyperfine field rests on the calculated magnetic order, leaves out its orbital and dipolar parts, which can be as large, and isn't given as a value. It has hardly been tested at this nucleus, and may be several times off.", "Spin–orbit coupling is left out, which can move the gradients at and beside Ir. In our tests it moved some heavy elements' by next to nothing, and Bi's in Bi₂Se₃ by over half.", "The gradients are those of the magnetic state, whose order, uneven filling of the orbitals or slight distortion can give a site a gradient or an asymmetry that the structure's symmetry forbids.", "The remaining notes are on the crystal's structure and ground state.", "r²SCAN can give a metal moments that are too large, or that the real one lacks, and can choose the wrong order."], "caution": "The crystal's structure or ground state is in some doubt; see the notes after the results.", "values": {"sites": {"Ir1": {"isomer_shift_mm_per_s": -0.58, "quadrupole_splitting_mm_per_s": -0.69, "Vzz_1e21_V_per_m2": -4.38, "asymmetry": 0.39, "Vzz_axis": "along a", "contact_hyperfine_field_T": null}, "Ir2": {"isomer_shift_mm_per_s": -0.15, "quadrupole_splitting_mm_per_s": 0.18, "Vzz_1e21_V_per_m2": 1.13, "asymmetry": 0.45, "Vzz_axis": "along a", "contact_hyperfine_field_T": null}, "Ir3": {"isomer_shift_mm_per_s": -0.84, "quadrupole_splitting_mm_per_s": -0.43, "Vzz_1e21_V_per_m2": -2.55, "asymmetry": 0.79, "Vzz_axis": "along b", "contact_hyperfine_field_T": null}}, "mean_isomer_shift_mm_per_s": -0.52}, "structure": {"cell": {"a": 4.164, "b": 4.177, "c": 5.855}, "sites": [["Ni", "1a", 0, 0, 0], ["Ni", "2s", 0.5, 0, 0.2407], ["Ir", "1c", 0, 0, 0.5], ["Ir", "1f", 0.5, 0.5, 0], ["Ir", "1h", 0.5, 0.5, 0.5], ["Ga", "2r", 0, 0.5, 0.2444]], "relaxed_in": "r²SCAN", "starting_structure": "a calculated one from the Alexandria database"}, "ground_state": {"method": "r²SCAN", "program": "dft", "energy_above_hull_meV_per_atom": 48, "magnetic_order": "antiferromagnetic", "kind_of_order_is_decided_in_this_method": false}, "notes_on_the_results": {"notes": ["The parameters are for atoms at rest. Velocities are for the γ ray of 73 keV. The splitting has the sign of eQVzz, for the ground level's tabulated quadrupole moment Q of +751 mb (Stone, IAEA, INDC(NDS)-0833, 2021). A site's number counts its element's sites in the structure's order.", "At Ir1 the calculation gives a contact hyperfine field of size 38.4 T.", "At Ir2 the calculation gives a contact hyperfine field of zero.", "At Ir3 the calculation gives a contact hyperfine field of zero.", "By Löwdin's projections in the DFT code, Ir1's d orbitals hold 8.12 electrons, and dxy + dx²−y² − (dxz + dyz)/2 − dz² is +0.06, with z along the axis of Vzz; Ir2's d orbitals hold 8.14 electrons, and dxy + dx²−y² − (dxz + dyz)/2 − dz² is −0.16, with z along the axis of Vzz; Ir3's d orbitals hold 8.10 electrons, and dxy + dx²−y² − (dxz + dyz)/2 − dz² is +0.01, with z along the axis of Vzz. These counts move charge from anions to cations, so they compare only between sites with like neighbours, and to about 0.03 electron. A positive imbalance makes Vzz more positive, but uneven p orbitals, which aren't counted, often outweigh it.", "The isomer shift is against Ir metal, from the density at the nucleus by a straight line that is fitted to the measured shifts of 7 sites. So few sites make the known error itself unsure, and five of them are complex ions, which we calculated in salts of our own choice.", "The remaining notes are on the crystal's structure and ground state.", "The magnetic order is undecided, since the lowest states are too close to rank with confidence."]}, "run_times": {"this_property": ["r²SCAN single point with electric field gradients (16 atoms, 936 k-points, spin-polarised): 62 s on 16 vCPUs (AMD EPYC).", "r²SCAN single point with electric field gradients on a coarser k-mesh as a check (16 atoms, 420 k-points, spin-polarised): 84 s on 16 vCPUs (Intel Xeon).", "r²SCAN single point (16 atoms, 420 k-points, spin-polarised): 48 s on 16 vCPUs (AMD EPYC).", "Together these used 52 vCPU-minutes."]}}